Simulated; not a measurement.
{"formula": "Bi6CoO8(SO4)2", "space_group": "C2", "property": "electric field gradients and quadrupole couplings", "method": {"name": "r²SCAN+U (U = 2.3 eV on Co)", "program": "dft", "known_error": "In our tests on 74 crystals, none a known magnet or with a U, 83 quadrupole couplings lay typically 10% from the measured ones, but small ones can be far off, and in four salts with nearly degenerate d orbitals Fe's Mössbauer splittings were mostly 1.6 to 3 times too large."}, "notes": ["The gradients are for atoms at rest. Vzz is the tensor's principal value of largest size. A coupling is the size of eQVzz/h, for the isotope's tabulated quadrupole moment Q (Stone, IAEA, INDC(NDS)-0833, 2021, and for Bi arXiv:2503.19488). A site's number counts its element's sites in the structure's order. The gradients are calculated with harder PAW data than usual, which can change the gradients at elements other than Bi by about a tenth.", "Spin–orbit coupling is left out, which can move the gradients at and beside Bi. In our tests it moved some heavy elements' by next to nothing, and Bi's in Bi₂Se₃ by over half.", "The gradients are those of the magnetic state, whose order, uneven filling of the orbitals or slight distortion can give a site a gradient or an asymmetry that the structure's symmetry forbids. Where it makes a site's atoms differ, the largest is given. An NQR line leaves out the hyperfine field of that order, which would split it.", "The remaining notes are on the crystal's structure and ground state.", "In our tests on oxides, the gap in r²SCAN with a U missed measured ones by 0.5 eV on average, and was about as often too wide as too narrow.", "With spin–orbit coupling a gap in r²SCAN+U is usually too narrow, so it needn't be nearer the real one than the gap without.", "r²SCAN+U can choose the wrong magnetic order, or give one to a crystal that really has none."], "caution": "Some of these results are doubtful; see the notes after them.", "structure": {"cell": {"a": 15.323, "b": 5.596, "c": 11.209, "beta": 131.03}, "sites": [["Bi", "4c", 0.0212, -0.005, 0.6934], ["Bi", "4c", 0.1541, 0.5, 0.6459], ["Bi", "4c", 0.1601, 0.5781, 0.994], ["Co", "2a", 0, 0.024, 0], ["S", "4c", 0.1496, 0.4608, 0.2885], ["O", "2b", 0, 0.2698, 0.5], ["O", "2b", 0, 0.7503, 0.5], ["O", "4c", 0.0695, 0.4877, 0.3196], ["O", "4c", 0.0911, 0.9278, 0.9465], ["O", "4c", 0.1186, 0.2372, 0.1944], ["O", "4c", 0.1324, 0.6677, 0.1909], ["O", "4c", 0.163, 0.7271, 0.8129], ["O", "4c", 0.1727, 0.2308, 0.8156], ["O", "4c", 0.2294, 0.9447, 0.5661]], "relaxed_in": "r²SCAN+U (U = 2.3 eV on Co)", "starting_structure": "a calculated one from the Materials Project"}, "values": {"sites": {"Bi1": {"Vzz_1e21_V_per_m2": -35.6, "asymmetry": 0.28, "Vzz_axis": "at 47° to its shortest bond (to O)", "isotope": "209Bi", "quadrupole_coupling_size_MHz": 363, "highest_NQR_line_MHz": 60.1}, "Bi2": {"Vzz_1e21_V_per_m2": -35.3, "asymmetry": 0.63, "Vzz_axis": "at 59° to its shortest bond (to O)", "isotope": "209Bi", "quadrupole_coupling_size_MHz": 360, "highest_NQR_line_MHz": 58.0}, "Bi3": {"Vzz_1e21_V_per_m2": -60.7, "asymmetry": 0.41, "Vzz_axis": "at 35° to its shortest bond (to O)", "isotope": "209Bi", "quadrupole_coupling_size_MHz": 620, "highest_NQR_line_MHz": 102}, "Co": {"Vzz_1e21_V_per_m2": 9.34, "asymmetry": 0.26, "isotope": "59Co", "quadrupole_coupling_size_MHz": 94.8, "highest_NQR_line_MHz": 20.2}, "S": {"Vzz_1e21_V_per_m2": -2.19, "asymmetry": 0.88, "isotope": "33S", "quadrupole_coupling_size_MHz": 3.68, "highest_NQR_line_MHz": 2.06}, "O1": {"Vzz_1e21_V_per_m2": 3.44, "asymmetry": 0.99, "isotope": "17O", "quadrupole_coupling_size_MHz": 2.13, "highest_NQR_line_MHz": 0.565}, "O2": {"Vzz_1e21_V_per_m2": -1.93, "asymmetry": 0.83, "isotope": "17O", "quadrupole_coupling_size_MHz": 1.19, "highest_NQR_line_MHz": 0.325}, "O3": {"Vzz_1e21_V_per_m2": 12.9, "asymmetry": 0.02, "isotope": "17O", "quadrupole_coupling_size_MHz": 8.01, "highest_NQR_line_MHz": 2.4}, "O4": {"Vzz_1e21_V_per_m2": -5.21, "asymmetry": 0.98, "isotope": "17O", "quadrupole_coupling_size_MHz": 3.23, "highest_NQR_line_MHz": 0.856}, "O5": {"Vzz_1e21_V_per_m2": 14.2, "asymmetry": 0.07, "isotope": "17O", "quadrupole_coupling_size_MHz": 8.77, "highest_NQR_line_MHz": 2.63}, "O6": {"Vzz_1e21_V_per_m2": 13.1, "asymmetry": 0.14, "isotope": "17O", "quadrupole_coupling_size_MHz": 8.12, "highest_NQR_line_MHz": 2.43}, "O7": {"Vzz_1e21_V_per_m2": -5.15, "asymmetry": 0.34, "isotope": "17O", "quadrupole_coupling_size_MHz": 3.19, "highest_NQR_line_MHz": 0.936}, "O8": {"Vzz_1e21_V_per_m2": -6.3, "asymmetry": 0.48, "isotope": "17O", "quadrupole_coupling_size_MHz": 3.9, "highest_NQR_line_MHz": 1.12}, "O9": {"Vzz_1e21_V_per_m2": 13.0, "asymmetry": 0.06, "isotope": "17O", "quadrupole_coupling_size_MHz": 8.05, "highest_NQR_line_MHz": 2.41}}}, "ground_state": {"method": "r²SCAN+U", "program": "dft", "energy_above_hull_meV_per_atom": 0, "magnetic_order": "ferromagnetic", "kind_of_order_is_decided_in_this_method": false}, "notes_on_the_results": {"notes": ["By Löwdin's projections, Bi1's p orbital along the axis of Vzz holds 0.60 electrons, and the two across it 0.51 each on average; Bi2's p orbital along the axis of Vzz holds 0.64 electrons, and the two across it 0.50 each on average; Bi3's p orbital along the axis of Vzz holds 0.67 electrons, and the two across it 0.50 each on average. These counts move charge from anions to cations, so they compare only between sites with like neighbours, and to about 0.03 electron. In our tests an imbalance of under 0.2 electron followed the gradient poorly.", "Where the asymmetry is near 1, Vzz's sign and axis say little.", "The remaining notes are on the crystal's structure and ground state.", "The magnetic order is undecided, since the lowest states are too close to rank with confidence.", "The electrons with a U may settle in several states, and this is the lowest that a search found in this cell."]}, "run_times": {"this_property": ["r²SCAN+U single point with electric field gradients (25 atoms, 144 k-points, spin-polarised, 800 eV cutoff): 2.4 min on 16 vCPUs (AMD EPYC).", "r²SCAN+U single point (25 atoms, 144 k-points, spin-polarised): 84 s on 16 vCPUs (AMD EPYC).", "Together these used 61 vCPU-minutes."]}}